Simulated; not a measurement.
{"formula": "Sr2PdH4", "space_group": "Pnma", "property": "refractive index and optical absorption", "method": {"name": "r²SCAN by independent particles, moved to HSE06's gap, without excitons, local fields, phonons or spin–orbit coupling", "program": "dft", "known_error": "In our tests on 54 crystals with direct gaps over 1.2 eV, it missed the refractive index measured below the gap by 3% on average, while Abbe numbers were about a quarter too high, and absorption near the edge was often only half the measured."}, "notes": ["The onsets share the error of HSE06's gap. In our tests on nine compounds of Pd, Pt or Ir without moments, none an oxide, fluoride or chloride, HSE06 missed the measured gap by 0.3 eV on average, either way.", "Coordinates of k are in the reciprocal axes of the conventional cell.", "The remaining notes are on the crystal's structure and ground state.", "The gap in r²SCAN is typically 20 to 30% too narrow, by our tests."], "values": {"refractive_index_at_long_wavelengths": 2.37, "electronic_permittivity": 5.63, "refractive_index_at_589_nm": 2.61, "refractive_index_at_589_nm_by_polarisation": {"along a": 2.58, "along b": 2.66, "along c": 2.58}, "birefringence_at_long_wavelengths": 0.042, "birefringence_at_589_nm": 0.082, "abbe_number": null, "onset_of_direct_absorption_at_1_per_μm_eV": 2.87, "onset_above_band_gap_eV": 0.36, "onset_of_direct_absorption_at_10_per_μm_eV": 2.96, "direct_absorption_at_589_nm_per_μm": 0, "efficiency_of_an_ideal_solar_cell_0.5_μm_thick_by_direct_absorption_percent": 5.4}, "structure": {"cell": {"a": 7.614, "b": 5.49, "c": 9.693}, "sites": [["Sr", "4c", 0.0102, 0.25, 0.1689], ["Sr", "4c", 0.3502, 0.25, 0.9081], ["Pd", "4c", 0.2602, 0.25, 0.5835], ["H", "4c", 0.1766, 0.25, 0.4107], ["H", "4c", 0.4908, 0.25, 0.6013], ["H", "8d", 0.1751, 0.5162, 0.6571]], "relaxed_in": "r²SCAN", "starting_structure": "a calculated one from the Materials Project"}, "ground_state": {"method": "r²SCAN", "program": "dft", "energy_above_hull_meV_per_atom": 0, "magnetic_order": "none"}, "notes_on_the_results": {"notes": ["Every transition is moved up by 0.46 eV, which makes the least direct gap 2.69 eV, as in HSE06. The band gap in HSE06 is 2.52 eV, and without phonons nothing is absorbed between the two.", "The transition across r²SCAN's least direct gap, at a point near k = (0, 0.33, 0), is forbidden or nearly so: its Kane energy 2|p|²/m is under 0.01 eV. The first transition at that point whose mean Kane energy is 1 eV or more lies 0.61 eV higher.", "The polarisations' onsets lie close together: their spread, from where one reaches 1 per μm to where all do, is 0.05 eV.", "Up to 10 eV, the mean ε₂, smoothed, has peaks of 8.4 at 4.0 eV and 5.1 at 8.2 eV.", "The mean index rises by 0.2619 from 656 to 486 nm, for an Abbe number of 6.1, which doesn't count, since the crystal absorbs at or near those wavelengths.", "Sunlight (AM1.5G) offers 6.0 mA/cm² above the band gap of 2.52 eV, of which a film 500 nm thick on a mirror, with no reflection at its front, absorbs 2.7 by direct transitions. With only the radiative loss of a perfect absorber with that gap, a film's efficiency would be 5.4%."]}, "run_times": {"this_property": ["HSE06 single point with band energies (28 atoms, 45 k-points, bands at 9 k-points): 52 s on 16 vCPUs (AMD EPYC).", "r²SCAN single point with independent-particle optics, 2 runs (28 atoms, 54 k-points): 36 s (1 k-point for the optics, 101 empty bands) and 14 min (146 empty bands) on 4 vCPUs (AMD EPYC).", "Together these used 71 vCPU-minutes."]}}